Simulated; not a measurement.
{"formula": "MoO3", "space_group": "P6/mmm", "property": "Bader charges", "method": {"name": "r²SCAN, with Bader's analysis of the density", "program": "our DFT code", "known_error": "In our tests on over 100 crystals, our DFT code's and VASP's mean charges of an element differed by 0.01 e in the median, and by about 0.3 e at most, in perchlorates, where our DFT code's match a calculation with all the electrons."}, "notes": ["A Bader charge is not an oxidation state: in a salt it's usually smaller, and in an alloy it also counts how the atoms share the space.", "Our own script averages the atoms' charges, and gives any maximum of the density on a bond between two like atoms of a non-metal or metalloid to those atoms."], "caution": "The crystal's structure or ground state is in some doubt; see the notes after the results.", "values": {"mean_charges_e": {"Mo": 2.95, "O": -0.98}, "mean_basin_volumes_Å3": {"Mo": 8.5, "O": 14.5}}, "structure": {"cell": {"a": 7.375, "c": 3.79}, "sites": [["Mo", "3f", 0.5, 0, 0], ["O", "3g", 0.5, 0, 0.5], ["O", "6l", 0.2149, 0.4298, 0]], "relaxed_in": "r²SCAN", "starting_structure": "a calculated one from the Alexandria database"}, "ground_state": {"method": "r²SCAN", "program": "our DFT code", "energy_above_hull_meV_per_atom": 111, "magnetic_order": "none"}, "notes_on_the_results": {"notes": ["The basins leave out 13% of the cell, where the density is under 0.001 electrons per bohr³.", "The remaining notes are on the crystal's structure and ground state.", "The crystal lies 111 meV per atom above another structure of this formula, one from the Materials Project in space group P2_1/c.", "Another structure of this formula, a measured one (COD 9014987) in space group Pnma, lies 83 meV per atom below the crystal.", "In r²SCAN, a gap as narrow as this crystal's is often half the real one, or less."]}, "run_times": {"this_property": ["Our DFT code, r²SCAN single point with Bader charges (12 atoms, 250 k-points): 20 s on 4 vCPUs (AMD EPYC)."]}}